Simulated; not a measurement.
{"formula": "KSmPdO3", "space_group": "C2/m", "property": "dielectric response", "method": {"name": "r²SCAN perturbation theory, at 0 K", "program": "our DFT code", "known_error": "In our tests against measurements, in r²SCAN, electronic permittivities over 5, in transition metals' compounds, were typically 16% too high (12 crystals), and static ones under 20 in those compounds were 13% off (10, mostly measured at room temperature); in oxides with 4f in the core, three electronic ones were within 7% and four static ones under 30 were 1 to 22% off."}, "notes": ["In our tests on crystals that have gaps under 1.5 eV and no Pb or Bi, the electronic permittivity was up to 40% off.", "The indices and the reflectance, at normal incidence, hold well below the gap and above the vibrations, and the polarisability is by Clausius and Mossotti's relation. A single permittivity is a mean over directions, and the single index and the reflectance follow from the mean electronic permittivity. The principal indices are listed lowest first, and the birefringence is their spread.", "Tensors have x along a and y in the plane of a and b, and a Born tensor is that of the atom at its site's listed position, with a row for each direction of the field. An element's sites are numbered in the structure's order.", "The listed frequencies are harmonic, at Γ and transverse, with each degenerate set given once. Stability away from Γ wasn't calculated.", "The remaining notes are on the crystal's structure and ground state.", "Sm is calculated as trivalent, with its 4f electrons held in the core, so their moment and levels are left out. Its PAW file is pslibrary's, regenerated with an added f projector that was set by agreement with VASP.", "Sm's empty 4f level may really lie below the conduction band, and narrow the gap."], "caution": "Some of these results are doubtful; see the notes after them.", "structure": {"cell": {"a": 13.119, "b": 3.922, "c": 7.361, "beta": 104.68}, "sites": [["K", "4i", 0.1433, 0, 0.0642], ["Sm", "4i", 0.1496, 0, 0.5774], ["Pd", "4i", 0.4933, 0, 0.7252], ["O", "4i", 0.0063, 0, 0.309], ["O", "4i", 0.3305, 0, 0.6325], ["O", "4i", 0.3474, 0, 0.2239]], "relaxed_in": "r²SCAN", "starting_structure": "a measured one from the Crystallography Open Database"}, "values": {"static_permittivity": 13.1, "electronic_permittivity": 5.11, "ionic_permittivity": 8.0, "refractive_index": 2.26, "principal_refractive_indices": [1.977, 2.258, 2.513], "birefringence": 0.536, "reflectance_below_the_gap": 0.149, "electronic_polarisability_Å3_per_formula_unit": 12.6, "static_permittivity_tensor": [[12.7, 0, -0.56], [0, 17.8, 0], [-0.56, 0, 8.85]], "electronic_permittivity_tensor": [[5.08, 0, 0.13], [0, 6.32, 0], [0.13, 0, 3.92]], "born_charges_e": [{"site": "K", "mean": 1.27, "tensor": [[1.2, 0, 0.09], [0, 1.07, 0], [0.02, 0, 1.54]]}, {"site": "Sm", "mean": 3.87, "tensor": [[4.68, 0, -0.23], [0, 4.08, 0], [0.1, 0, 2.85]]}, {"site": "Pd", "mean": 1.46, "tensor": [[2.04, 0, 0.64], [0, 2.68, 0], [0.55, 0, -0.35]]}, {"site": "O1", "mean": -2.21, "tensor": [[-1.54, 0, -0.11], [0, -4.04, 0], [-0.11, 0, -1.05]]}, {"site": "O2", "mean": -2.32, "tensor": [[-3.78, 0, -0.32], [0, -1.8, 0], [-0.37, 0, -1.38]]}, {"site": "O3", "mean": -2.07, "tensor": [[-2.6, 0, -0.08], [0, -2.0, 0], [-0.19, 0, -1.61]]}], "infrared_active_frequencies_cm-1": [95, 126, 130, 139, 175, 183, 260, 285, 318, 326, 331, 370, 483, 548, 674], "permittivity_that_each_adds": [0.08, 2.69, 0.05, 0.86, 0.42, 0.68, 0.4, 0.27, 0.34, 0.34, 0.32, 0.22, 0.79, 0.08, 0.44], "other_optical_frequencies_cm-1": [82, 97, 105, 106, 114, 134, 149, 182, 191, 219, 264, 306, 358, 362, 392, 502, 564, 666], "highest_polar_longitudinal_frequency_cm-1": 748}, "ground_state": {"method": "r²SCAN", "program": "our DFT code", "energy_above_hull_meV_per_atom": 0, "magnetic_order_without_4f_moments": "none"}, "notes_on_the_results": {"notes": ["The k-mesh may be coarse for the vibrations. It wasn't refined further, since a small error in their forces would change the static permittivity by under 4%.", "The least direct gap is only 1.27 eV in r²SCAN, whose gaps are usually too narrow, so the electronic permittivity and the figures that grow with it may be too large. In our tests r²SCAN's ε∞ was 7% above measurement in GaAs, but 29% in Cu₂O, whose band edge has d states.", "Of the 8.00 that the ions add to the mean permittivity, 2.69 comes from the vibration at 126 cm⁻¹ (kinetic energy 42% Pd, 26% Sm, 19% K and 12% O), 0.86 from that at 139 cm⁻¹ (52% Pd, 33% K and 14% Sm) and 0.79 from that at 483 cm⁻¹ (87% O and 12% Pd). The polar vibrations' mean frequency, weighted by what each adds and taken over inverse squares, is 169 cm⁻¹.", "The lowest optical vibration's kinetic energy is 68% Sm, 15% K and 12% Pd, and the highest one's 86% O and 14% Pd.", "The structure's symmetry forbids piezoelectricity.", "The remaining notes are on the crystal's structure and ground state.", "In our tests on compounds of Rh, Ir, Pd, Pt or Au with oxygen or a halogen, so narrow a gap in r²SCAN was typically 45 to 65% narrower than HSE06's, which may itself be too wide."]}, "run_times": {"this_property": ["Our DFT code, r²SCAN DFPT Γ-point phonons, permittivity and Born charges with their ground state (12 atoms, 128 k-points, 864-point k-mesh for the field's response in a reduced basis, 1,008-point k-mesh for the sum of the electric susceptibility): 14 min on 16 vCPUs (AMD EPYC)."]}}